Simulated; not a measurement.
{"film": "Ru", "face": "Ru(0001)", "precursor": "Ru(dmpd)2", "co_reactants": ["H2O"], "abbreviations": {"dmpd": "2,4-dimethylpentadienyl, C7H11", "Hdmpd": "2,4-dimethyl-1,3-pentadiene, C7H12"}, "about": "A calculated cycle of thermal atomic layer deposition (ALD), in growth on one face of the film itself, so it says nothing of nucleation on another material. Its values are calculated, and use a measurement only where they say so. The precursor and the process may never have been tried, and volatility wasn't calculated. * marks an adsorbed species, (g) a gas and (s) a solid. Formulas show which atoms are joined, and no multiple bonds.", "caveat": "In rev-vdW-DF2's tests of this slab with Cl, CO and an adatom, a finer k-mesh than the energies' moved an energy of adsorption by up to 0.01 eV (0.5%), a wider cell (where the site was the same) by 0.01 eV (0.6%), and more held layers by 0.07 eV (3.3%), where the percentages are of those energies' mean size.", "series": ["Thermal ALD on Ru(0001) with H2O, in which the metal's precursor changes", "Thermal ALD on Ru(0001) from Ru(dmpd)2, in which the co-reactant changes", "Thermal ALD from Ru(dmpd)2 and H2O, in which the film or its face changes"], "conditions": "Ru(dmpd)2 at 10 Pa for 2 s, then H2O at 100 Pa for 10 s, each followed by 5 s in vacuum.", "method": {"slab": "The slab was cut from the crystal at rev-vdW-DF2's lattice (a = 2.711, c = 4.276 Å), and is 6.4 Å thick, with its lowest 50% of atoms held.", "dft": "Plane-wave PAW DFT in our DFT code. Each adsorbed fragment and each step was calculated alone on a slab about 11 to 14 Å wide. Learned potentials proposed poses and paths, and rev-vdW-DF2 gave the structures and the adsorbates' harmonic vibrations. r²SCAN+rVV10, optB88-vdW and RPBE are single points on those. optB88-vdW is close kin to rev-vdW-DF2, so their agreement shows little. RPBE has no dispersion, and can leave a molecule unbound on those structures, which acts as a false barrier to its landing, so its kinetics means little for bulky precursors.", "network": "The steps were listed by rule: the loss of each ligand, the scissions of small fragments, chosen transfers of H and of ligands, and the ways to volatile products. A step outside that list may be faster. A metal complex or silane that any of our cycles doses is taken only in the pose in which it lands, even where a step makes it on the face. Some have a form that is lower by 0.2 to about 2 eV, so such a step can be far too slow. A larger ligand breaks down only by the one or two routes that a rough search with the learned potential PET-MAD found easiest, and takes H in one order. That choice matters: for one Ru precursor, adding other cycles' carbon fragments cut the growth 7 to 600 times, and the precursor's own deposition thousands of times.", "rates": "Harmonic transition-state theory, on the adsorbates' own modes less a saddle's lowest, with those under 50 cm⁻¹ raised to that, and ideal gases with their full entropy. There's no tunnelling, and equivalent paths count once. Diffusion and a molecule's landing in its adsorbed state are assumed to have no barrier. An atom joins or leaves a solid, with no barrier, as a bare adatom. On a flat face a lone one usually lies well above the solid, so the last ligand may leave more easily at a real step or island. A metal atom can also do so with one of the face's O, as at a kink, and in a further run with one halogen. Either can give etching, which may or may not be real. Where DFT's layers of a compound film's own elements, or of Al or Zn, gather into islands, atoms also pass straight between those and the solids, which can speed etching as well as growth, though a step's values are a lone adatom's. Other atoms first have to leave theirs.", "simulation": "Our own mean-field rate equations, with 15 sites a nm² and nothing fitted to measurements, ran from the clean face for up to 100 cycles. Residues can go on building up for thousands, so even a growth that isn't marked as still changing may later fall, or stop. By-products never return, one with a metal, Si or B but no C or H leaves no faster than its vapour pressure in that functional allows (where it isn't also a reactant, and the calculated solids and 100 Pa of O2 can make it up; RPBE's is often many powers of ten above the others', and can give false etching), and the face keeps its structure. In a cycle, residues stay on top and block the face, and a solid that their chemical potentials favour is only noted. The precursor was also run by itself, on the steps that all its cycles on this face share, and once more with its metal's carbides, nitrides, oxides and phosphides free to grow and one atomic layer of the film within reach. Any carbon of its own can also become graphite, with no barrier, in a third such run, and in no other. In those three its own O, and its N except on a nitride, are crowded as its other fragments are. No other solid has a surface of its own, so the model can miss the growth of an oxide that ends a real window. The cycles ended sooner only where they repeated exactly, or were very slow to integrate. Any others are marked as still changing if their deposit varied by over 5% plus 0.005 atoms a nm² in the last 30, unless they swing. A swing's mean can depend on the time steps. Bare foreign adatoms that are under 1e-20 a site name no solid, unless the face also holds islands of them, or bare carbon chains.", "crowding": "A fragment's binding weakens as in DFT's layers of it, or of one with the same two or more atoms other than H, and steeply beyond the densest, which a small cell can make too sharp for a large ligand. Any other, and NH3, is raised by the layer's spreading pressure times its van der Waals footprint, and if it's volatile by at most its binding. Any attraction in DFT's layers is left out, unless single atoms gather into islands. A gas with a calculated vapour pressure counts as volatile above 1e-4 Pa, a sharp switch that can itself start or stop the growth. Only this cycle's own layers lend their curves, so another cycle on this face may crowd the same fragment differently. A molecule that may lie on top of the layer takes almost no room, so one that evaporates slowly can pile up past a layer. A metal complex's saddle is raised as its reactants are, and any other by the mean of its two sides. There are no hydrogen bonds between unlike species, so NH3 and H2O are hindered too much. In 5678 of our rev-vdW-DF2 calculations of a fragment or a saddle in a layer of another, made after this rule was chosen, the mean rise was 0.52 eV, and 0.80 eV by this rule, whose mean error was 0.50 eV (77% of the rises' mean size). 40% of those layers were of O, CO, Cl or F, and 75% on pure metals. A full layer can jam, since a step's products need their whole size in it, which can give a false lack of growth. Growth can be very sensitive to those sizes: making one residue 7% smaller cut one cycle's a hundredfold, and giving fragments that differ only in H their own sizes, in place of one, moved some onsets by over 200 K, in several functionals alike. The model also assumes that H crowds only H, that bare metal atoms crowd only each other, that a co-reactant's own O, N, halogen, Si, B, Al or Zn species crowd only each other (but for O beside a halide or oxide precursor), and that all the rest crowd each other. In DFT's layers those groups do crowd each other. The assumption stands in for a real layer's defects and for reactions on top of it, so the groups' amounts can add up to more than a real face holds. One further run has a single group. Where a layer was calculated in two cells, and its lone fragment binds more strongly in the wider one than in the narrower, that gain is left out, as is any smaller repulsion."}, "checks_against_measurements": ["This model missed our pass mark against published processes (70% of each outcome right, and temperatures within 50 K, better than guessing their median and 75% in order). So did an earlier version, whose cases guided its changes. It ran at its own doses, on flat faces, and is fitted to no case, but wasn't built blind to any. Growth counted, self-limited or not, at any temperature that the paper tried, unless one foreign solid stayed favoured. The figures are rev-vdW-DF2's. Its new cases are too few for a pass. Of 6 processes that grew the metal, it grew it in 3, but all of those are just old cases with one more dose. In 6 that grew an oxide or a nitride, it grew no metal, but nothing else either. For 7 precursors, its temperatures of decomposition were a mean 219 K from the published ones (42% of the absolute temperature; +162 K with its sign), or 120 K (23%; +40 K) if their carbon can become graphite, against 85 K for guessing their median. Many of the published ones are only upper bounds, and one is disputed. On the old cases, which are no test of the changes, it grew the metal in 19 of the 24 that did (RPBE in 4, and rev-vdW-DF2 in 2 if every adsorbate crowds every other), and wrongly in 3 of the 11 that didn't. It was off by 78 K (16%; +58 K) in 18 lowest reported temperatures of growth, against 47 K for guessing, and by 267 K (50%; +255 K) in 8 of decomposition, or 126 K (24%; +37 K) with graphite, against 86 K. Temperatures outside 50 to 650 °C count as those ends, and without graphite 9 of the 15 precursors didn't decompose below 650 °C. Most of the processes that grew the metal burn the ligands of Ru, Rh or Ir, and none confirms the model's growth from a chloride, or of a silicide or an aluminide.", "Against the tabulated enthalpies of 26 whole reactions of 12 precursors (halides, carbonyls and RuO₄), for each molecule of precursor, the mean absolute error was 1.57 eV (47% of the mean size) in rev-vdW-DF2, 1.59 (47%) in r²SCAN+rVV10, 1.94 (57%) in optB88-vdW and 1.76 (52%) in RPBE. Every one was too far uphill in every method, so the methods' spread doesn't show this error. VASP repeated three of them in all but RPBE, and was a further 0.05 to 0.36 eV uphill (2% to 13% of the error). In rev-vdW-DF2, 93 differences between them of over 0.3 eV (5.1 on average) were 15% off, and 95% had the right sign. So rev-vdW-DF2 missed our pass mark (0.5 eV and 15%). For 3 that burn two precursors' ligands, the mean absolute error was 5.53 eV (8.9% of the mean size) in rev-vdW-DF2, 4.46 (7.1%) in r²SCAN+rVV10, 5.67 (9.1%) in optB88-vdW and 4.88 (7.8%) in RPBE. So rev-vdW-DF2 missed our pass mark (the same).", "Against 15 barriers of small molecules on Ru, Rh, Ir and NiAl, derived from measurements (three are those of functionals that match molecular beams, one of them RPBE), the mean absolute error was 0.41 eV (46% of the mean size) in rev-vdW-DF2, 0.50 (55%) in r²SCAN+rVV10, 0.35 (39%) in optB88-vdW and 0.16 (18%) in RPBE. On average rev-vdW-DF2 put the 7 from the gas 0.56 eV (77%) too low, the 5 splittings on the surface 0.29 eV (31%) too low and the 3 recombinations 0.28 eV (22%) too high. In rev-vdW-DF2, 29 differences between them of over 0.2 eV (0.87 on average) were 58% off, and 86% had the right sign. So rev-vdW-DF2 missed our pass mark (0.2 eV and 25%, with differences under 50% off and 85% right in sign). RPBE met it. Trends between faces are barely tested. No measured case had a halogen, a precursor or a large ligand, or was on Mo or a silicide.", "Against 9 binding energies of H, O and small molecules on Ru, Rh and Ir, derived from measurements, the mean absolute error was 0.33 eV (29% of the mean size) in rev-vdW-DF2, 0.49 (43%) in r²SCAN+rVV10, 0.33 (29%) in optB88-vdW and 0.29 (25%) in RPBE. In rev-vdW-DF2, all of them were too strong. RPBE's error is mostly that of NH₃ and two alkanes, which it binds too weakly or not at all. In rev-vdW-DF2, 7 differences between them of over 0.2 eV (0.61 on average) were 25% off, and 100% had the right sign. So rev-vdW-DF2 missed our pass mark (0.2 eV and 25%, with differences under 50% off and 85% right in sign). Trends between faces are barely tested. No measured case had a halogen, a precursor or a large ligand, or was on Mo or a compound."], "this_network": {"fragments": 61, "steps": {"with a saddle": 83, "with no saddle on their lowest proposed path": 2, "with an estimated top": 2}, "layers": 11}, "how_steps_are_given": "Each functional's list is the reaction energy and the barrier (electronic, in eV), and log10 of the rate constant per second at 200, 300 and 400 °C. All are for the bare face, and count from reactants that lie apart, so crowding changes them. A rate is the constant times each reactant's coverage, and a landing's is for one site at its dose's pressure. The bonds and the prefactor are rev-vdW-DF2's, and the prefactor goes with the electronic barrier at 300 °C. The lists of fastest steps rank only scissions, chosen transfers and desorption, and not additions or most other reverse steps, which may be faster.", "cycle": {"simulation": "rev-vdW-DF2's at 350 °C", "outcome": "self-limited growth", "its last cycle's balance for each Ru atom, to two figures, without traces but with side reactions, which an endless supply of gas can make huge": "Ru(dmpd)2(g) + 21 H2O(g) → Ru(s) + 7.2 CO2(g) + 6.8 CO(g) + 32 H2(g)", "route": "One closed route along that cycle's net flows, for one unit of Ru. Others run beside it, so its net reaction needn't be the balance.", "net": {"reaction": "Ru(dmpd)2(g) + 28 H2O(g) → Ru(s) + 14 CO2(g) + 39 H2(g)", "electronic energy, and free energy at 200, 300 and 400 °C with each gas at 1 bar, in eV": {"rev-vdW-DF2": [13.73, -5.64, -8.24, -10.93], "r²SCAN+rVV10": [16.92, -2.45, -5.04, -7.74], "optB88-vdW": [12.26, -7.11, -9.71, -12.4], "RPBE": [12.03, -7.34, -9.93, -12.63]}, "agreement": "The functionals agree on the sign at 300 °C, where they differ by up to 4.89 eV, or 59% of its mean size.", "by_other_methods": {"about": "Enthalpy at 298 K, partly from measurement. The gases and the solid's free atoms are in each method, in Gaussians, with rev-vdW-DF2's vibrations. The atoms condense by their elements' measured enthalpies of sublimation (CRC Handbook, 2000), and a compound forms from its elements in rev-vdW-DF2. It has no spin–orbit coupling, whose lowering of a heavy atom would put deposition further downhill. No rate or simulation uses it. Against the tabulated enthalpies of 12 reductions of gaseous halides and oxides by H₂, the mean absolute error was 0.46 eV (20% of the mean size) in ωB97M-V, 0.55 (23%) in ωB97M(2) and 0.35 (15%) in CCSD(T). So ωB97M-V missed our pass mark (0.5 eV and 15%). On the 26 reactions by which the slabs' methods were checked, the mean absolute error was 0.72 eV (21% of the mean size) in ωB97M-V, 0.85 (25%) in ωB97M(2) and 0.32 (9.4%) in CCSD(T). On the 3 that burn ligands, the mean absolute error was 1.68 eV (2.7% of the mean size) in ωB97M-V, 1.68 (2.7%) in ωB97M(2) and 0.32 (2.1%) in CCSD(T) (on the 1 that gave a value). No scored case had Rh or Ir.", "enthalpy_at_25_°C_eV": {"CCSD(T)": 12.51, "ωB97M-V": 12.09, "ωB97M(2)": 11.84}}}, "doses": [{"dose": "Ru(dmpd)2", "sum": "Ru(dmpd)2(g) → Ru(s) + 2 CH3C(C)C* + 8 H2(g) + 3 C2*", "steps": [{"step": "Ru(dmpd)2(g) → Ru(dmpd)2*", "rev-vdW-DF2": [-1.45, 0.0, 3.7, 3.6, 3.6], "r²SCAN+rVV10": [-1.95, 0.0, 3.7, 3.6, 3.6], "optB88-vdW": [-1.42, 0.0, 3.7, 3.6, 3.6], "RPBE": [0.96, 0.96, -10.4, -8.7, -7.5]}, {"step": "Ru(dmpd)2* → Ru(CH3C(CH)CHC(CH2)CH3)(dmpd)* + H*", "rev-vdW-DF2": [-3.03, 0.23, 12.1, 12.3, 12.5], "r²SCAN+rVV10": [-3.22, 0.25, 11.9, 12.1, 12.3], "optB88-vdW": [-2.74, 0.29, 11.5, 11.8, 12.0], "RPBE": [-1.81, 0.35, 10.8, 11.2, 11.6], "bonds_at_the_saddle": "C–H 1.54 Å", "log10_prefactor": 14.3}, {"step": "Ru(CH3C(CH)CHC(CH2)CH3)(dmpd)* → Ru(dmpd)* + CH3C(CH)CHC(CH2)CH3*", "rev-vdW-DF2": [-0.43, 0.51, 8.1, 9.1, 9.9], "r²SCAN+rVV10": [-0.57, 0.46, 8.6, 9.5, 10.2], "optB88-vdW": [-0.37, 0.45, 8.7, 9.7, 10.3], "RPBE": [-0.68, 0.3, 10.3, 11.0, 11.4], "bonds_at_the_saddle": "Ru–C 2.62 Å", "log10_prefactor": 13.6}, {"step": "Ru(dmpd)* → Ru(CH3C(CH)CHC(CH2)CH3)* + H*", "rev-vdW-DF2": [-0.36, 0.4, 10.2, 10.7, 11.1], "r²SCAN+rVV10": [-0.34, 0.42, 10.0, 10.6, 11.0], "optB88-vdW": [-0.3, 0.48, 9.3, 10.0, 10.5], "RPBE": [-0.18, 0.68, 7.2, 8.3, 9.0], "bonds_at_the_saddle": "C–H 1.57 Å", "log10_prefactor": 14.2}, {"step": "Ru(CH3C(CH)CHC(CH2)CH3)* → Ru* + CH3C(CH)CHC(CH2)CH3*", "rev-vdW-DF2": [-0.43, 0.49, 7.2, 8.1, 8.7], "r²SCAN+rVV10": [-0.49, 0.53, 6.8, 7.7, 8.4], "optB88-vdW": [-0.3, 0.52, 6.9, 7.8, 8.5], "RPBE": [-0.19, 0.71, 4.9, 6.1, 7.1], "bonds_at_the_saddle": "Ru–C 3.18 Å", "log10_prefactor": 12.4}, {"step": "CH3C(CH)CHC(CH2)CH3* → CH3C(C)CHC(CH2)CH3* + H*", "times": "2", "rev-vdW-DF2": [-0.42, 0.18, 12.1, 12.3, 12.5], "r²SCAN+rVV10": [-0.47, 0.18, 12.1, 12.4, 12.5], "optB88-vdW": [-0.4, 0.21, 11.8, 12.1, 12.3], "RPBE": [-0.41, 0.2, 11.9, 12.2, 12.4], "bonds_at_the_saddle": "C–H 1.56 Å", "log10_prefactor": 13.9}, {"step": "CH3C(C)CHC(CH2)CH3* → CH3C(C)CHC(CH)CH3* + H*", "times": "2", "rev-vdW-DF2": [-0.51, 0.31, 10.9, 11.3, 11.6], "r²SCAN+rVV10": [-0.6, 0.26, 11.5, 11.8, 12.0], "optB88-vdW": [-0.42, 0.4, 10.0, 10.6, 11.0], "RPBE": [-0.48, 0.34, 10.6, 11.1, 11.4], "bonds_at_the_saddle": "C–H 1.48 Å", "log10_prefactor": 14.0}, {"step": "CH3C(C)CHC(CH)CH3* → CH3C(C)CHC(C)CH3* + H*", "times": "2", "rev-vdW-DF2": [-0.4, 0.16, 12.3, 12.5, 12.6], "r²SCAN+rVV10": [-0.44, 0.16, 12.4, 12.6, 12.7], "optB88-vdW": [-0.39, 0.19, 12.1, 12.3, 12.5], "RPBE": [-0.4, 0.17, 12.2, 12.4, 12.6], "bonds_at_the_saddle": "C–H 1.56 Å", "log10_prefactor": 13.9}, {"step": "CH3C(C)CHC(C)CH3* → CH3C(C)CH* + CH3CC*", "times": "2", "rev-vdW-DF2": [0.49, 1.47, -1.6, 1.1, 2.9], "r²SCAN+rVV10": [0.43, 1.51, -2.0, 0.7, 2.6], "optB88-vdW": [0.57, 1.55, -2.4, 0.4, 2.4], "RPBE": [0.4, 1.47, -1.5, 1.1, 2.9], "bonds_at_the_saddle": "C–C 2.09 Å", "log10_prefactor": 14.0}, {"step": "CH3C(C)CH* → CH3C(C)C* + H*", "times": "2", "rev-vdW-DF2": [0.07, 0.63, 7.6, 8.6, 9.3], "r²SCAN+rVV10": [0.05, 0.65, 7.5, 8.5, 9.2], "optB88-vdW": [0.16, 0.71, 6.8, 7.9, 8.7], "RPBE": [0.14, 0.7, 6.9, 8.0, 8.7], "bonds_at_the_saddle": "C–H 1.66 Å", "log10_prefactor": 14.2}, {"step": "CH3CC* → CH3C* + C*", "times": "2", "rev-vdW-DF2": [-0.33, 0.95, 3.1, 4.8, 6.0], "r²SCAN+rVV10": [-0.43, 0.98, 2.9, 4.6, 5.9], "optB88-vdW": [-0.35, 0.95, 3.2, 4.9, 6.1], "RPBE": [-0.28, 0.96, 3.0, 4.7, 5.9], "bonds_at_the_saddle": "C–C 2.07 Å", "log10_prefactor": 13.2}, {"step": "CH3C* → CH2C* + H*", "times": "2", "rev-vdW-DF2": [-0.1, 0.47, 8.3, 8.9, 9.4], "r²SCAN+rVV10": [-0.18, 0.42, 8.8, 9.3, 9.8], "optB88-vdW": [-0.01, 0.56, 7.3, 8.1, 8.7], "RPBE": [0.08, 0.64, 6.5, 7.5, 8.2], "bonds_at_the_saddle": "C–H 1.61 Å", "log10_prefactor": 13.1}, {"step": "CH2C* → CHC* + H*", "times": "2", "rev-vdW-DF2": [-0.1, 0.81, 6.2, 7.5, 8.4], "r²SCAN+rVV10": [-0.18, 0.77, 6.6, 7.8, 8.7], "optB88-vdW": [0.03, 0.94, 4.8, 6.3, 7.4], "RPBE": [0.05, 0.93, 4.9, 6.4, 7.4], "bonds_at_the_saddle": "C–H 1.48 Å", "log10_prefactor": 14.6}, {"step": "Ru* → Ru(s)", "reaction_energy_eV": {"rev-vdW-DF2": -1.34, "r²SCAN+rVV10": -1.37, "optB88-vdW": -1.26, "RPBE": -1.24}}, {"step": "CHC* → C2* + H*", "times": "3", "rev-vdW-DF2": [0.48, 1.31, 0.7, 2.9, 4.5], "r²SCAN+rVV10": [0.42, 1.31, 0.7, 2.9, 4.5], "optB88-vdW": [0.52, 1.35, 0.3, 2.6, 4.2], "RPBE": [0.55, 1.37, 0.0, 2.4, 4.0], "bonds_at_the_saddle": "C–H 1.60 Å", "log10_prefactor": 14.4}, {"step": "C* + H* → CH*", "rev-vdW-DF2": [-0.05, 0.79, 4.9, 6.4, 7.5], "r²SCAN+rVV10": [0.04, 0.86, 4.2, 5.8, 7.0], "optB88-vdW": [-0.11, 0.79, 5.0, 6.4, 7.5], "RPBE": [-0.12, 0.78, 5.1, 6.6, 7.6], "bonds_at_the_saddle": "C–H 1.62 Å", "log10_prefactor": 13.4}, {"step": "CH* + C* → CHC*", "rev-vdW-DF2": [0.3, 1.35, -1.4, 1.1, 2.9], "r²SCAN+rVV10": [0.41, 1.48, -2.8, 0.0, 1.9], "optB88-vdW": [0.32, 1.36, -1.5, 1.1, 2.8], "RPBE": [0.26, 1.31, -0.9, 1.5, 3.2], "bonds_at_the_saddle": "C–C 2.12 Å", "log10_prefactor": 13.0}, {"step": "2 H* → H2*, with no saddle by assumption", "times": "8", "note": "Many starts of H2* fell apart as they relaxed on the learned potential PET-MAD, so the simulation lets it split and rejoin with no saddle, beside any path that has one. DFT didn't test that.", "reaction_energy_eV": {"rev-vdW-DF2": 0.71, "r²SCAN+rVV10": 0.77, "optB88-vdW": 0.67, "RPBE": 0.66}}, {"step": "H2* → H2(g)", "times": "8", "rev-vdW-DF2": [0.52, 0.52, 9.1, 9.9, 10.5], "r²SCAN+rVV10": [0.69, 0.69, 7.3, 8.5, 9.3], "optB88-vdW": [0.44, 0.44, 9.9, 10.6, 11.1], "RPBE": [0.28, 0.28, 11.6, 12.0, 12.3], "log10_prefactor": 14.5}]}, {"dose": "H2O", "sum": "2 CH3C(C)C* + 28 H2O(g) + 3 C2* → 14 CO2(g) + 31 H2(g)", "steps": [{"step": "CH3C(C)C* → CH3CC* + C*", "times": "2", "rev-vdW-DF2": [-0.26, 0.82, 5.0, 6.5, 7.6], "r²SCAN+rVV10": [-0.4, 0.82, 5.1, 6.6, 7.6], "optB88-vdW": [-0.23, 0.82, 5.0, 6.5, 7.6], "RPBE": [-0.21, 0.84, 4.9, 6.4, 7.5], "bonds_at_the_saddle": "C–C 2.05 Å", "log10_prefactor": 13.8}, {"step": "CH3CC* → CH3C* + C*", "times": "2", "values": "as above"}, {"step": "CH3C* → CH2C* + H*", "times": "2", "values": "as above"}, {"step": "CH2C* → CHC* + H*", "times": "2", "values": "as above"}, {"step": "H2O(g) → H2O*", "times": "28", "rev-vdW-DF2": [-0.61, 0.0, 5.3, 5.2, 5.2], "r²SCAN+rVV10": [-0.74, 0.0, 5.3, 5.2, 5.2], "optB88-vdW": [-0.61, 0.0, 5.3, 5.2, 5.2], "RPBE": [-0.17, 0.0, 4.6, 4.5, 4.5]}, {"step": "CHC* → C2* + H*", "times": "2", "values": "as above"}, {"step": "2 H* → H2*, with no saddle by assumption", "times": "31", "values": "as above"}, {"step": "H2* → H2(g)", "times": "31", "values": "as above"}, {"step": "CCO* → CO* + C*", "times": "5", "rev-vdW-DF2": [-0.63, 0.38, 9.0, 9.6, 10.0], "r²SCAN+rVV10": [-0.81, 0.31, 9.7, 10.2, 10.6], "optB88-vdW": [-0.62, 0.43, 8.4, 9.2, 9.7], "RPBE": [0.44, 8.4, 9.1, 9.6], "bonds_at_the_saddle": "C–C 1.76 Å", "log10_prefactor": 13.0}, {"step": "CO2* → CO2(g)", "times": "14", "rev-vdW-DF2": [0.5, 0.5, 10.9, 11.8, 12.4], "r²SCAN+rVV10": [0.74, 0.74, 8.3, 9.7, 10.6], "optB88-vdW": [0.45, 0.45, 11.4, 12.2, 12.8], "RPBE": [-0.37, 0.0, 13.0, 13.1, 13.1], "log10_prefactor": 16.2}, {"step": "COH* → CO* + H*", "times": "9", "rev-vdW-DF2": [-0.74, 1.0, 3.8, 5.4, 6.5], "r²SCAN+rVV10": [-0.82, 1.03, 3.5, 5.1, 6.2], "optB88-vdW": [-0.79, 1.05, 3.3, 4.9, 6.1], "RPBE": [-0.88, 1.12, 2.5, 4.3, 5.5], "bonds_at_the_saddle": "O–H 1.31 Å", "log10_prefactor": 14.2}, {"step": "C2* + O* → CCO*", "times": "5", "rev-vdW-DF2": [0.15, 2.1, -9.1, -5.2, -2.5], "r²SCAN+rVV10": [0.38, 2.34, -11.6, -7.3, -4.2], "optB88-vdW": [0.06, 2.11, -9.2, -5.3, -2.5], "RPBE": [-0.3, 2.02, -8.3, -4.5, -1.9], "bonds_at_the_saddle": "C–O 1.78 Å", "log10_prefactor": 13.3}, {"step": "CO* + O* → CO2*", "times": "14", "rev-vdW-DF2": [1.39, 1.67, -4.9, -1.8, 0.4], "r²SCAN+rVV10": [1.45, 1.85, -6.7, -3.3, -0.9], "optB88-vdW": [1.46, 1.68, -5.0, -1.9, 0.3], "RPBE": [1.5, 1.68, -4.9, -1.8, 0.3], "bonds_at_the_saddle": "O–C 1.69 Å", "log10_prefactor": 12.9}, {"step": "H2O* + O* → 2 OH*", "times": "28", "rev-vdW-DF2": [0.2, 0.53, 7.3, 8.0, 8.6], "r²SCAN+rVV10": [0.18, 0.61, 6.5, 7.4, 8.0], "optB88-vdW": [0.21, 0.54, 7.2, 8.0, 8.6], "RPBE": [0.39, 0.57, 6.9, 7.7, 8.3], "bonds_at_the_saddle": "O–H 1.30 Å, H–O 1.16 Å", "log10_prefactor": 12.7}, {"step": "OH* + C* → COH*", "times": "9", "rev-vdW-DF2": [0.27, 1.41, -2.0, 0.6, 2.5], "r²SCAN+rVV10": [0.45, 1.58, -3.8, -0.8, 1.2], "optB88-vdW": [0.27, 1.4, -1.9, 0.7, 2.5], "RPBE": [0.01, 1.25, -0.2, 2.1, 3.7], "bonds_at_the_saddle": "C–O 2.02 Å", "log10_prefactor": 13.0}, {"step": "OH* → H* + O*", "times": "47", "rev-vdW-DF2": [-0.73, 0.91, 4.6, 6.1, 7.1], "r²SCAN+rVV10": [-0.81, 0.96, 4.0, 5.6, 6.7], "optB88-vdW": [-0.7, 0.94, 4.3, 5.8, 6.8], "RPBE": [-0.67, 0.95, 4.2, 5.7, 6.8], "bonds_at_the_saddle": "O–H 1.33 Å", "log10_prefactor": 14.1}]}]}, "competing_reactions": {"fastest_steps_of_each_reactant_and_ligand": {"Ru(dmpd)2*": [{"step": "Ru(dmpd)2* → Ru(CH3C(CH)CHC(CH2)CH3)(dmpd)* + H*", "values": "as above"}, {"step": "Ru(dmpd)2* → Ru(dmpd)* + dmpd*", "note": "Its top isn't a converged saddle, but is held where a learned potential's was.", "rev-vdW-DF2": [-3.02, 0.3, 9.8, 10.3, 10.5], "r²SCAN+rVV10": [-3.33, 0.32, 9.7, 10.1, 10.4], "optB88-vdW": [-2.71, 0.31, 9.7, 10.1, 10.4], "RPBE": [-2.06, 0.36, 9.2, 9.7, 10.1], "log10_prefactor": 12.9}, {"step": "Ru(dmpd)2* + H* → Ru(dmpd)* + Hdmpd*", "note": "Its top isn't a converged saddle, but is held where a learned potential's was.", "rev-vdW-DF2": [-2.46, 6.2, 7.2, 7.9], "r²SCAN+rVV10": [-2.69, 0.62, 5.9, 6.9, 7.7], "optB88-vdW": [-2.31, 0.61, 6.0, 7.1, 7.8], "RPBE": [-1.69, 0.66, 5.4, 6.6, 7.4], "log10_prefactor": 12.4}, {"step": "Ru(dmpd)2* → Ru(dmpd)2(g)", "rev-vdW-DF2": [1.45, 1.45, 1.4, 4.2, 6.2], "r²SCAN+rVV10": [1.95, 1.95, -3.9, -0.2, 2.4], "optB88-vdW": [1.42, 1.42, 1.8, 4.5, 6.4], "RPBE": [-0.96, 0.0, 13.0, 13.1, 13.1], "log10_prefactor": 17.0}], "H2O*": [{"step": "H2O* → H2O(g)", "rev-vdW-DF2": [0.61, 0.61, 9.0, 9.9, 10.6], "r²SCAN+rVV10": [0.74, 0.74, 7.6, 8.8, 9.6], "optB88-vdW": [0.61, 0.61, 9.0, 10.0, 10.6], "RPBE": [0.17, 0.17, 13.0, 13.1, 13.1], "log10_prefactor": 15.3}, {"step": "H2O* + O* → 2 OH*", "values": "as above"}, {"step": "H2O* → OH* + H*", "rev-vdW-DF2": [-0.53, 0.81, 5.6, 6.7, 7.6], "r²SCAN+rVV10": [-0.62, 0.87, 4.9, 6.2, 7.1], "optB88-vdW": [-0.49, 0.84, 5.3, 6.5, 7.3], "RPBE": [-0.28, 0.89, 4.7, 6.0, 6.9], "bonds_at_the_saddle": "O–H 1.45 Å", "log10_prefactor": 13.8}], "dmpd*": [{"step": "dmpd* → CH3C(CH)CHC(CH2)CH3* + H*", "rev-vdW-DF2": [-0.44, 0.32, 10.8, 11.2, 11.5], "r²SCAN+rVV10": [-0.46, 0.3, 11.1, 11.5, 11.7], "optB88-vdW": [-0.41, 0.39, 10.1, 10.6, 11.0], "RPBE": [-0.43, 0.35, 10.5, 11.0, 11.3], "bonds_at_the_saddle": "C–H 1.56 Å", "log10_prefactor": 14.1}]}, "the_precursor_alone": {"about": "One dose and purge of the precursor on the clean face at 400 °C, in rev-vdW-DF2's simulation.", "gases_given_off_less_taken_up_per_nm2": {"H2(g)": 9.4, "Ru(dmpd)2(g)": -1.1, "C2H2(g)": 0.33}, "left_on_each_nm2": {"C2*": 4.6, "CH3C(C)C*": 0.98, "CHC*": 0.29, "CH*": 0.24}, "one_of_its_routes": "Ru(dmpd)2(g) → Ru(s) + 2 CH3C(C)C* + 8 H2(g) + 3 C2*", "steps": [{"step": "Ru(dmpd)2(g) → Ru(dmpd)2*", "values": "as above"}, {"step": "Ru(dmpd)2* → Ru(CH3C(CH)CHC(CH2)CH3)(dmpd)* + H*", "values": "as above"}, {"step": "Ru(CH3C(CH)CHC(CH2)CH3)(dmpd)* → Ru(dmpd)* + CH3C(CH)CHC(CH2)CH3*", "values": "as above"}, {"step": "Ru(dmpd)* → Ru(CH3C(CH)CHC(CH2)CH3)* + H*", "values": "as above"}, {"step": "Ru(CH3C(CH)CHC(CH2)CH3)* → Ru* + CH3C(CH)CHC(CH2)CH3*", "values": "as above"}, {"step": "CH3C(CH)CHC(CH2)CH3* → CH3C(C)CHC(CH2)CH3* + H*", "times": "2", "values": "as above"}, {"step": "CH3C(C)CHC(CH2)CH3* → CH3C(C)CHC(CH)CH3* + H*", "times": "2", "values": "as above"}, {"step": "CH3C(C)CHC(CH)CH3* → CH3C(C)CHC(C)CH3* + H*", "times": "2", "values": "as above"}, {"step": "CH3C(C)CHC(C)CH3* → CH3C(C)CH* + CH3CC*", "times": "2", "values": "as above"}, {"step": "CH3C(C)CH* → CH3C(C)C* + H*", "times": "2", "values": "as above"}, {"step": "CH3CC* → CH3C* + C*", "times": "2", "values": "as above"}, {"step": "CH3C* → CH2C* + H*", "times": "2", "values": "as above"}, {"step": "CH2C* → CHC* + H*", "times": "2", "values": "as above"}, {"step": "Ru* → Ru(s)", "values": "as above"}, {"step": "CHC* → C2* + H*", "times": "3", "values": "as above"}, {"step": "C* + H* → CH*", "values": "as above"}, {"step": "CH* + C* → CHC*", "values": "as above"}, {"step": "2 H* → H2*, with no saddle by assumption", "times": "8", "values": "as above"}, {"step": "H2* → H2(g)", "times": "8", "values": "as above"}]}, "by_thermodynamics": {"about": "Each reactant's most favourable overall reaction by itself or with the film, whatever its rate, among the calculated solids and this network's gases, by rev-vdW-DF2's free energy at 300 °C.", "Ru(dmpd)2": {"reaction": "Ru(dmpd)2(g) → Ru(s) + 17/2 C(s) + 11/2 CH4(g)", "electronic energy, and free energy at 200, 300 and 400 °C with each gas at 1 bar, in eV": {"rev-vdW-DF2": [-5.66, -8.75, -9.32, -9.88], "r²SCAN+rVV10": [-5.77, -8.85, -9.43, -9.98], "optB88-vdW": [-5.76, -8.85, -9.42, -9.97], "RPBE": [-5.35, -8.43, -9.01, -9.56]}, "agreement": "The functionals agree on the sign at 300 °C, where they differ by up to 0.42 eV, or 5% of its mean size."}, "H2O": "none"}, "decomposition_in_the_gas": {"method": "Single points in Gaussian bases in our DFT code, on PBE0-D3(BJ) structures, for the single steps that a search with the learned potential OrbMol-v2 found likeliest. Saddles have transition-state theory's rates, and bonds that break without one a ceiling, from rejoining at every collision. The rates are for 10 Pa of the vapour in 100 Pa of N2, and are forward ones alone, so less is lost where the products rejoin. Surfaces, chains and routes of several steps aren't counted, and can be far faster. Against 5 measured rates of silanes' and aluminium alkyls' eliminations at high pressure, the rates were off by a mean factor of 18.1 in ωB97M-V, 19.8 in PBE0-D3(BJ) and 86.0 in r²SCAN-D4. As free-energy barriers, in ωB97M-V, 8 differences between them of over 0.2 eV (0.68 on average) were 29% off, and 100% had the right sign. So ωB97M-V missed our pass mark (tenfold, with differences under 50% off and 85% right in sign). No transition metal's rate was checked, nor the slowing at low pressure. These rates aren't in the simulation.", "Ru(dmpd)2": {"fastest_at_400_°C": "Ru(dmpd)2 → Ru(CH3C(CH2)CHC(CH2)CH2) + Hdmpd", "log10 of a ceiling on the calculated channels' forward rate per second at 200, 300 and 400 °C": {"ωB97M-V": [-21.6, -14.0, -8.7], "PBE0-D3(BJ)": [-21.3, -13.8, -8.5], "r²SCAN-D4": [-21.9, -14.2, -8.9], "ωB97M(2)": [-26.0, -18.2, -12.5], "CCSD(T)": [-24.2, -16.2, -10.5]}}, "H2O": {"fastest_at_400_°C": "H2O → OH + H", "log10 of a ceiling on the calculated channels' forward rate per second at 200, 300 and 400 °C": {"ωB97M-V": [-45.4, -36.0, -29.4], "PBE0-D3(BJ)": [-44.1, -35.0, -28.5], "r²SCAN-D4": [-44.1, -34.9, -28.5], "ωB97M(2)": [-45.7, -36.3, -29.6], "CCSD(T)": [-45.7, -36.3, -29.6]}}}}, "simulated_growth": {"about": "Simulated every 25 °C. Growth is the metal's atoms a nm² in the last cycle, and counts from 0.15. It's unlimited, as in chemical vapour deposition, if it's over 30 or if a dose of the precursor by itself still deposits over a quarter as much after 200 to 1,900 s of it, on the shared steps, which lack any traps or routes that this cycle's add. That deposit may then still be changing, by tenfold or more. What one reactant deposits otherwise is named at about that share, and etching is a net loss of the metal. Such rates assume an endless supply of gas. Self-limited growth needn't be saturated, since the cycle may clear the residues that stop a reactant by itself. A window is where growth is self-limited, the metal's share of the deposit is within 9 at.% of the film's, the precursor doesn't go on depositing with its residues, and no foreign solid is named. One is named only if it's favoured at the end of every dose (in unlimited growth, of the precursor's), among the elements and the incomplete set of compounds, nearly all binary, that were calculated. The face also has to hold over one atom a nm² of each of its foreign elements, even if only in whole ligands, so a solid may be favoured within a window too. Of several, the one that gains most for each of its atoms is named, though another may be more stable. All four functionals put every checked deposition from a halide, a carbonyl or RuO4 too far uphill, by about half of its enthalpy's mean size, so a lack of growth, or etching, may be false even where they agree.", "doubt": "The precursor's carbon has no sink in the model's main runs, so any that stays shuts the face, and limits the growth by assumption. A lack of deposition by the precursor alone, or a window's upper end, is therefore no sign that it's stable. In the other limit, if its carbon can also become graphite with no barrier, which may be too easy, the precursor alone first goes on depositing at 200 °C in rev-vdW-DF2. Only bare C atoms and chains become graphite, so any other fragments can jam the face, and delay that by over 100 K. Whether rev-vdW-DF2 has a window rests on which adsorbates are assumed to crowd each other.", "rev-vdW-DF2": {"outcomes": {"50 to 225 °C": "no growth of Ru, with solid C favoured", "250 to 275 °C": "self-limited growth, with solid C favoured", "300 to 650 °C": "self-limited growth"}, "°C": [100, 150, 200, 250, 300, 350, 400], "Ru in a cycle": [0, 0, 0, 0.49, 1.4, 1.7, 1.7], "Ru from the precursor alone, with no sink for its carbon": [0, 0, 0, 0, 0, 0, 0], "Ru from the precursor alone, if its residues can form solids, and its carbon graphite, with no barrier": [0, 0, 1.3, 1.7, 190, 1700, 8800], "C left in broken ligands by its first dose": [18, 18, 17, 17, 17, 16, 14], "at_225_°C_where_the_cycles_give_no_growth": {"left_on_each_nm2": {"O*": 10, "CH3C(C)C*": 3.2, "CH*": 1.5, "CHC*": 0.36}, "most_limiting_step": "OH* + C* → COH*, in the dose and purge of H2O. Its barrier on the bare face is 1.41 eV. Made ten times faster both ways, it raises the growth a few cycles later from 0.099 to 0.49, the most of 20 tried that pile up no residue. Over the last 20 of 200 more cycles the mean growth is 0.49 with that haste, and 0.099 without."}}, "r²SCAN+rVV10": {"outcomes": {"50 to 250 °C": "no growth of Ru, with solid C favoured", "275 to 300 °C": "self-limited growth, with solid C favoured", "325 to 650 °C": "self-limited growth"}, "°C": [100, 150, 200, 250, 300, 350, 400], "Ru in a cycle": [0, 0, 0, 0.093, 1.1, 1.4, 1.8], "Ru from the precursor alone, with no sink for its carbon": [0, 0, 0, 0, 0, 0, 0], "Ru from the precursor alone, if its residues can form solids, and its carbon graphite, with no barrier": [0, 0, 0, 1.4, 1.8, 120, 2100], "C left in broken ligands by its first dose": [18, 18, 17, 17, 17, 17, 16], "at_250_°C_where_the_cycles_give_no_growth": {"left_on_each_nm2": {"O*": 12, "CH3C(C)C*": 2.8, "CH*": 2.0, "CHC*": 0.55}, "most_limiting_step": "OH* + C* → COH*, in the dose and purge of H2O. Its barrier on the bare face is 1.58 eV. Made ten times faster both ways, it raises the growth a few cycles later from 0.093 to 0.59, the most of 20 tried that pile up no residue. Over the last 20 of 200 more cycles the mean growth is 0.59 with that haste, and 0.093 without."}}, "optB88-vdW": {"outcomes": {"50 to 225 °C": "no growth of Ru, with solid C favoured", "250 to 275 °C": "self-limited growth, with solid C favoured", "300 to 650 °C": "self-limited growth"}, "°C": [100, 150, 200, 250, 300, 350, 400], "Ru in a cycle": [0, 0, 0, 0.47, 1.4, 1.7, 1.7], "Ru from the precursor alone, with no sink for its carbon": [0, 0, 0, 0, 0, 0, 0], "Ru from the precursor alone, if its residues can form solids, and its carbon graphite, with no barrier": [0, 0, 1.1, 6.4, 69, 420, 2000], "C left in broken ligands by its first dose": [18, 18, 17, 17, 17, 15, 13], "at_225_°C_where_the_cycles_give_no_growth": {"left_on_each_nm2": {"O*": 9.8, "CH3C(C)C*": 3.5, "CH*": 0.91, "CHC*": 0.26}, "most_limiting_step": "OH* + C* → COH*, in the dose and purge of H2O. Its barrier on the bare face is 1.40 eV. Made ten times faster both ways, it raises the growth a few cycles later from 0.087 to 0.49, the most of 19 tried that pile up no residue. Over the last 20 of 200 more cycles the mean growth is 0.49 with that haste, and 0.087 without."}}, "RPBE": {"outcomes": {"50 to 650 °C": "no growth of Ru"}, "°C": [100, 150, 200, 250, 300, 350, 400], "Ru in a cycle": [0, 0, 0, 0, 0, 0, 0], "Ru from the precursor alone, with no sink for its carbon": [0, 0, 0, 0, 0, 0, 0], "Ru from the precursor alone, if its residues can form solids, and its carbon graphite, with no barrier": [0, 0, 0, 0, 0, 0, 0], "C left in broken ligands by its first dose": [0, 0, 0, 0, 0, 0, 0], "at_400_°C_where_the_cycles_give_no_growth": {"left_on_each_nm2": {"O*": 12}, "most_limiting_step": "Ru(dmpd)2* → Ru(CH3C(CH)CHC(CH2)CH3)(dmpd)* + H*, in the dose and purge of Ru(dmpd)2. Its barrier on the bare face is 0.35 eV. Made ten times faster both ways, it raises the growth a few cycles later from 2.7e-08 to 2.2e-07, the most of 31 tried that pile up no residue. Over the last 20 of 200 more cycles the mean growth is 2.2e-07 with that haste, and 2.7e-08 without."}}, "rev-vdW-DF2, if every adsorbate crowds every other": {"50 to 475 °C": "no growth of Ru, with solid C favoured", "500 °C": "self-limited growth, with solid C favoured", "525 to 575 °C": "no growth of Ru, with solid RuO2 favoured", "600 to 650 °C": "no growth of Ru"}}, "one_simulated_cycle": {"about": "Cycle 3 of rev-vdW-DF2's simulation at 350 °C, on each nm². Only the largest amounts are given.", "doses": [{"dose": "Ru(dmpd)2", "gases_given_off_less_taken_up": {"H2(g)": 14, "CO(g)": 5.7, "CO2(g)": 2.5, "Ru(dmpd)2(g)": -1.7, "H2O(g)": 0.09}, "left_after_its_purge": {"O*": 3.2, "CH3C(C)C*": 3.0, "C2*": 1.3, "CH*": 0.52, "CHC*": 0.39}}, {"dose": "H2O", "gases_given_off_less_taken_up": {"H2(g)": 41, "H2O(g)": -36, "CO2(g)": 9.9, "CO(g)": 5.9}, "left_after_its_purge": {"O*": 14}}]}, "simulated_window_up_to_400_°C": {"rev-vdW-DF2": "300 to 400 °C", "r²SCAN+rVV10": "325 to 400 °C", "optB88-vdW": "300 to 400 °C", "RPBE": "none", "agreement": "The functionals disagree on whether there is one.", "rev-vdW-DF2, if every adsorbate crowds every other": "none", "what the precursor's own deposition leaves of each window if its carbon can also become graphite with no barrier": {"rev-vdW-DF2": "none", "r²SCAN+rVV10": "none", "optB88-vdW": "none"}, "caveat": "Within rev-vdW-DF2's window, a long dose of the precursor by itself favours solid C. It might go on decomposing on that solid, which the model can't show, so a real window may end far lower.", "solids_within_a_cycle": "At 350 °C rev-vdW-DF2 favours solid C after Ru(dmpd)2, by 1.02 eV an atom; and RuO2 after H2O, by 0.19 eV an atom. The model keeps such atoms on top, for another dose to remove, so a real film may be less pure, or that solid.", "self-limited growth, without the window's other conditions": {"rev-vdW-DF2": "250 to 400 °C", "r²SCAN+rVV10": "275 to 400 °C", "optB88-vdW": "250 to 400 °C", "RPBE": "none"}}}